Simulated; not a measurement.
{"formula": "C6H6CuN2O4", "space_group": "C2/c", "property": "band gap", "method": {"name": "HSE06, without phonons or spin–orbit coupling", "program": "dft", "known_error": "In our tests on nine magnetic oxides of copper, HSE06's gap was always wider than the measured one, by 1.4 eV on average."}, "notes": ["Whether the gap is direct is judged in the zone of the magnetic cell, which is twice as large as the crystal's primitive cell and folds its bands.", "Excitations within a partly filled d shell can absorb light far below this gap.", "The remaining notes are on the crystal's structure and ground state.", "Another structure of this formula may hold other molecules, as an isomer does, and then isn't a form of the same compound.", "r²SCAN binds monovalent Cu in oxides too weakly against divalent Cu and the metal, by about 0.1 eV for each Cu atom in our test against measurement. So it makes Cu₂O unstable against CuO and Cu, though the real one is stable.", "r²SCAN+rVV10 can choose the wrong magnetic order, or give one to a crystal that really has none."], "caution": "The crystal's structure or ground state is in some doubt; see the notes after the results.", "values": {"band_gap_eV": 3.72, "gap_type": "indirect", "least_direct_gap_eV": 3.77, "sizes_of_the_largest_moments_within_atomic_spheres_μB": {"Cu": 0.76}}, "structure": {"cell": {"a": 11.298, "b": 7.539, "c": 8.48, "beta": 94.38}, "sites": [["Cu", "4c", 0.25, 0.25, 0], ["C", "8f", 0.0012, 0.1749, 0.4744], ["C", "8f", 0.1038, 0.0744, 0.4708], ["C", "8f", 0.1631, 0.4703, 0.2478], ["O", "8f", 0.1427, 0.4875, 0.885], ["O", "8f", 0.2201, 0.3311, 0.2141], ["N", "8f", 0.102, 0.1002, 0.9965], ["H", "8f", 0.0031, 0.3166, 0.4551], ["H", "8f", 0.1308, 0.4441, 0.6484], ["H", "8f", 0.1873, 0.1351, 0.4471]], "relaxed_in": "r²SCAN+rVV10", "starting_structure": "a measured one from the Crystallography Open Database"}, "ground_state": {"method": "r²SCAN+rVV10", "program": "dft", "energy_above_hull_meV_per_atom": 255, "band_gap_eV": 1.58, "magnetic_order": "antiferromagnetic"}, "notes_on_the_results": {"notes": ["The remaining notes are on the crystal's structure and ground state.", "Its volume ends 5% smaller than in the measured structure from which it began.", "Another structure of this formula, a measured one (COD 4308564) in space group C2/c too but with its atoms arranged differently, lies 10 meV per atom below the crystal."]}, "run_times": {"this_property": ["HSE06 single point with band energies (76 atoms, 12 k-points, bands at 6 k-points, spin-polarised): 94 s on 32 vCPUs (AMD EPYC)."]}}